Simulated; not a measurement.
{"formula": "Sc4NiZn2Ga", "space_group": "R-3m", "property": "plasma frequency and Fermi velocity", "method": {"name": "r²SCAN", "program": "The DFT code and BoltzTraP2 26.3.1", "known_error": "In our tests on 28 metals, its plasma frequencies missed the measured ones by 13% in the median and were mostly too high, most of all in the magnets Fe and FeSn, at 1.7 and 2.6 times the measured."}, "notes": ["BoltzTraP2 interpolated the bands from 144 irreducible k-points. The sums over the Fermi surface are at 300 K, without spin–orbit coupling. The plasma frequency is Drude's, unscreened. All electrons are taken to have one mean free path λ, which isn't calculated. Correlations that make electrons heavier are left out."], "values": {"plasma_frequency_eV": 3.64, "rms_fermi_velocity_1e5_m_per_s": 3.86, "resistivity_times_mean_free_path_1e-16_ohm_m2": 15.6, "lowest_plasma_frequency_eV": 3.63, "highest_plasma_frequency_eV": 3.66, "resistivity_times_mean_free_path_along_best_axis_1e-16_ohm_m2": 15.6, "resistivity_times_mean_free_path_along_worst_axis_1e-16_ohm_m2": 15.7}, "structure": {"cell": {"a": 4.655, "c": 22.678}, "sites": [["Sc", "6c", 0, 0, 0.1206], ["Sc", "6c", 0, 0, 0.3715], ["Ni", "3a", 0, 0, 0], ["Zn", "6c", 0, 0, 0.2488], ["Ga", "3b", 0, 0, 0.5]], "relaxed_in": "r²SCAN", "starting_structure": "a calculated one from the Alexandria database"}, "ground_state": {"method": "r²SCAN", "program": "dft", "energy_above_hull_meV_per_atom": 20, "magnetic_order": "none"}, "notes_on_the_results": {"notes": ["The plasma frequency is 3.63 eV in the ab plane and 3.66 along c, with a root mean square of 3.64. On their own k-mesh, these sums have 0.60 states per eV and atom at the Fermi level.", "The resistivity times λ is 15.6 × 10⁻¹⁶ Ω m² in the ab plane and 15.7 along c, with a harmonic mean of 15.6."]}, "run_times": {"this_property": ["r²SCAN single point with band energies, 2 runs (8 atoms, 338 k-points): 13 s (bands at 58 k-points) and 17 s (bands at 144 k-points) on 4 vCPUs (AMD EPYC).", "r²SCAN single point with band energies (8 atoms, 338 k-points, bands at 320 k-points): 11 s on 16 vCPUs (AMD EPYC).", "BoltzTraP2, band interpolation and Boltzmann transport, 2 runs (8 atoms): 4 s (5 bands, 58 irreducible k-points) and 4 s (6 bands, 144 irreducible k-points) on 4 vCPUs (AMD EPYC).", "Together these used 5.5 vCPU-minutes."]}}